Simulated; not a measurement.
{"formula": "FeNiGaAl", "space_group": "F-43m", "property": "plasma frequency and Fermi velocity", "method": {"name": "r²SCAN", "program": "The DFT code and BoltzTraP2 26.3.1", "known_error": "In our tests on 28 metals, its plasma frequencies missed the measured ones by 13% in the median and were mostly too high, most of all in the magnets Fe and FeSn, at 1.7 and 2.6 times the measured."}, "notes": ["BoltzTraP2 interpolated the bands from 205 irreducible k-points. The sums over the Fermi surface are at 300 K, without spin–orbit coupling, averaged over magnetic domains. The plasma frequency is Drude's, unscreened. All electrons are taken to have one mean free path λ, which isn't calculated. Correlations that make electrons heavier are left out.", "These are the figures of the magnetic order that is given, and can change much with that order.", "The remaining notes are on the crystal's structure and ground state.", "r²SCAN puts the magnetic metals Cr, Fe and Co too low in energy beside many of their compounds, so one that has been made can seem unstable, most of all where that element is among its competing phases.", "r²SCAN can give a metal moments that are too large, or that the real one lacks, and can choose the wrong order."], "caution": "The crystal's structure or ground state is in some doubt; see the notes after the results.", "values": {"plasma_frequency_eV": 3.6, "rms_fermi_velocity_1e5_m_per_s": 3.67, "resistivity_times_mean_free_path_1e-16_ohm_m2": 15.0}, "structure": {"cell": {"a": 5.771}, "sites": [["Fe", "4a", 0, 0, 0], ["Ni", "4b", 0.5, 0.5, 0.5], ["Ga", "4c", 0.25, 0.25, 0.25], ["Al", "4d", 0.75, 0.75, 0.75]], "relaxed_in": "r²SCAN", "starting_structure": "a calculated one from the Alexandria database"}, "ground_state": {"method": "r²SCAN", "program": "dft", "energy_above_hull_meV_per_atom": 92, "magnetic_order": "antiferromagnetic"}, "notes_on_the_results": {"notes": ["On their own k-mesh, these sums have 0.44 states per eV and atom at the Fermi level.", "The remaining notes are on the crystal's structure and ground state.", "In its magnetic order, a distortion strains the crystal by up to 0.2%, which is averaged out in the structure that is given."]}, "run_times": {"this_property": ["r²SCAN single point with band energies, 3 runs (8 atoms, 864 k-points, spin-polarised): from 8 s (bands at 84 k-points) to 41 s (bands at 320 k-points) on 16 vCPUs, summing to 61 s.", "BoltzTraP2, band interpolation and Boltzmann transport, 2 runs (8 atoms, 10 bands): 9 s (84 irreducible k-points) and 10 s (205 irreducible k-points) on 4 vCPUs (AMD EPYC).", "Together these used 18 vCPU-minutes."]}}